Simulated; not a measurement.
{"subject": "Diffusion of one Si adatom on bare cubic TaN(100), distorted", "series": ["Adatoms on bare cubic TaN(100), distorted, in which the adatom changes", "Si adatoms on bare faces of compounds and semiconductors, in which the substrate changes"], "substrate": "The cell has Ta₄₈N₄₈ and one adatom, in 12.41 × 12.41 Å at 90°, and is 20.4 Å high. The slab was cut from the bulk crystal, with 3 atomic layers. The lowest is held at the bulk's places. The best arrangements from annealing with the learned potential PET-MAD-S were at most 0.01 eV lower in DFT. Its lattice constants are r²SCAN+rVV10's. Real cubic TaN has vacancies. This perfect, thin slab distorts, which in r²SCAN+rVV10 lifts one top N in four and lowers the energy by about 0.17 eV for each top Ta. That pattern is this cell's, not a measured one, and another functional or an adsorbate can change it. The clean slab was relaxed in each semilocal method, also from one random shake, which found nothing lower by over 0.02 eV.", "method": {"rev-vdW-DF2": "Plane-wave PAW in the DFT code, with a cutoff of 510 eV (the middle of a smooth one), 3 × 3 k-points centred on Γ, Gaussian smearing of 0.15 eV extrapolated to zero, and a dipole correction. Sites and saddles were run without spin, unless a test of each found a lower magnetic state. Each site and saddle is converged to 0.03 eV/Å on DFT's own forces, and each saddle's DFT curvature along its path is negative or nearly zero, unless a doubt says otherwise. Forces had an SCF tolerance of 1e-6 eV an atom, which is looser than the default. Each energy had the default, and the program's search for lower electronic states. In a magnetic slab that search keeps the order of the slab's moments.", "r²SCAN+rVV10": "Converged in the same way in the same cell, with a cutoff of 510 eV. Its points began at rev-vdW-DF2's, and it had no search of its own for other sites or paths.", "RPBE": "Converged in the same way in the same cell, with a cutoff of 510 eV. Its points began at rev-vdW-DF2's, and it had no search of its own for other sites or paths.", "search": "The learned potential PET-MAD-S v1.6.0 and then PET-OMAD-S v1.0.0, corrected to this case's 107 rev-vdW-DF2 points, proposed the structures. From 21 unlike places it found 12 sites and traced 30 paths between sites. Exchange with the surface's atoms isn't covered. Every energy here is DFT's, but which sites a saddle joins, and the stability of each point in other directions, rest on that corrected potential.", "left_out": "The energies have no zero-point or thermal part, and no spin–orbit coupling. The cell is neutral, and the surface has no defects but those named."}, "known_errors": ["Against 87 measured barriers on flat faces, mostly of metals, r²SCAN+rVV10's median error is 26% (0.08 eV), more often too high than too low, which misses our mark of 20%. Between cases that share an adatom or a substrate and differ by over 0.1 eV, it has the right order in 169 of 186 pairs, with a mean error of 47% of the mean difference. The measurements have errors too, and those of different laboratories sometimes differ severalfold. Only 9 of them aren't on metals (Ge(001), Si(001), TiO2(110), graphene), and there the median error is 31% (0.09 eV), or 26% in PBEsol.", "Against 26 measured adsorption energies of metal atoms, nearly all on metals, r²SCAN+rVV10's median error is 26% (0.53 eV; always guessing the measured median gives 15%), and it binds too strongly in 21. That misses our mark of 10%.", "A harder search from other starts, begun on another potential, was made for 19 random cases of this sort (4 slower ones, on the less symmetric faces above all, had not ended, and may do worse). It changed 1 of 18 barriers by over 0.03 eV (+0.12 eV), and 3 more had a value in only one of the searches. Rearranged structures are only met by chance, and it met one over 0.1 eV below the usual search's lowest in 4 of those cases. In one its lowest site was 0.1 eV (3%) lower.", "Thicker or wider slabs of this sort weren't tried with an adatom."], "meanings": "An adsorption energy is from the clean slab and the free atom, and is negative where the atom binds. A barrier for hopping is the highest saddle on the lowest route that was found from the adatom's lowest site to a copy of it, less that site's energy. A structure counts as rearranged, and not as a site, if an atom of the slab has left its place, or if the adatom lies over 2 Å below where it would touch the slab from above (by covalent radii).", "doubts": ["Some of these results are doubtful; see the notes after them."], "energies_eV": {"barrier for hopping, in the easiest direction": {"rev-vdW-DF2": 1.106, "r²SCAN+rVV10": 1.315, "RPBE": 1.127}, "barrier for hopping, in any other direction": {"rev-vdW-DF2": 1.154, "r²SCAN+rVV10": 1.317, "RPBE": 1.204}, "adsorption energy": {"rev-vdW-DF2": -4.413, "r²SCAN+rVV10": -4.64, "RPBE": -3.867}, "adsorption energy in the rearranged structure": {"rev-vdW-DF2": -4.538}}, "agreement_between_methods": ["The barrier for hopping spans 0.209 eV among these 3 methods, or 18% of their mean size.", "The adsorption energy spans 0.773 eV among these 3 methods, or 18% of their mean size.", "In r²SCAN+rVV10 the saddle that is given here for another direction is the lower one, so there it gives the easiest direction's barrier.", "They agree on the sign of each energy that more than one of them gives."], "routes_in_rev-vdW-DF2": {"barrier for hopping, in the easiest direction": "On the corrected potential the route has 9 moves, of 2.4, 0.8, 0.8, 0.6, 2.1, 2.1, 1.2, 1.1 and 2.1 Å, and advances by (-12.4, 0.0) Å.", "barrier for hopping, in any other direction": "On the corrected potential the route has 2 moves, of 3.1 and 3.1 Å, and advances by (0.0, 6.2) Å."}, "sites_and_saddles_in_rev-vdW-DF2": {"lowest site": {"nearest_neighbours_A": "1 N at 1.87, 2 Ta at 2.81, 2 Ta at 2.91", "height_over_the_clean_slab's_outermost_atom_A": 1.31, "most_displaced_atom_of_the_slab": "N, by 0.25 Å", "adatom's_Bader_charge_e": 0.08, "adatom's_Hirshfeld_moment_muB": 0.0, "change_in_the_work_function_eV": 0.21, "atoms_around_the_adatom_A": "Si 0.00 0.00 0.00; N -0.07 0.00 -1.86; Ta 1.66 -1.48 -1.71; Ta 1.66 1.48 -1.71; Ta -1.65 -1.66 -1.73; Ta -1.65 1.66 -1.73; N -3.11 0.00 -1.53; N 3.23 0.00 -1.40; N 0.01 3.13 -1.67; N 0.01 -3.13 -1.67; Ta 0.15 0.00 -3.96"}, "saddle of the hop in the easiest direction": {"energy_over_the_lowest_site_eV": 1.106, "nearest_neighbours_A": "1 N at 2.12, 1 N at 2.29, 2 Ta at 2.60", "height_over_the_clean_slab's_outermost_atom_A": 1.45, "most_displaced_atom_of_the_slab": "Ta, by 0.13 Å", "adatom's_Bader_charge_e": 0.3, "adatom's_Hirshfeld_moment_muB": 0.0, "change_in_the_work_function_eV": 0.12, "adatom's_rough_share_of_the_motion_along_the_path": 0.83, "atoms_around_the_adatom_A": "Si 0.00 0.00 0.00; N 1.48 0.00 -1.52; N -1.49 0.00 -1.74; Ta 0.09 1.74 -1.93; Ta 0.09 -1.74 -1.92; N 1.66 -3.14 -1.51; N 1.66 3.14 -1.51; Ta 3.06 -1.52 -1.94; Ta 3.06 1.52 -1.94; N -1.55 3.15 -1.80; N -1.55 -3.15 -1.80; Ta -3.17 -1.48 -1.92; Ta -3.17 1.48 -1.92"}, "saddle of the hop in another direction": {"energy_over_the_lowest_site_eV": 1.154, "nearest_neighbours_A": "2 N at 2.23, 2 Ta at 2.56", "height_over_the_clean_slab's_outermost_atom_A": 1.38, "most_displaced_atom_of_the_slab": "Ta, by 0.14 Å", "adatom's_Bader_charge_e": 0.26, "adatom's_Hirshfeld_moment_muB": 0.0, "change_in_the_work_function_eV": 0.11, "adatom's_rough_share_of_the_motion_along_the_path": 0.86, "atoms_around_the_adatom_A": "Si 0.00 0.00 0.00; N -0.02 -1.50 -1.65; N 0.02 1.51 -1.65; Ta 1.77 -0.01 -1.85; Ta -1.77 0.01 -1.86; N 3.11 -1.60 -1.46; N -3.11 1.60 -1.46; N -3.17 -1.58 -1.54; N 3.17 1.58 -1.54; Ta -1.62 -3.13 -1.87; Ta 1.62 3.13 -1.87; Ta 1.60 -3.15 -1.87; Ta -1.60 3.15 -1.87"}, "rearranged structure": {"energy_over_the_lowest_site_eV": -0.125, "nearest_neighbours_A": "1 N at 1.77, 2 Ta at 2.58, 2 Ta at 2.86", "height_over_the_clean_slab's_outermost_atom_A": 1.19, "most_displaced_atom_of_the_slab": "N, by 1.79 Å, with its neighbours 1 Si at 1.77, 2 Ta at 2.03 Å", "adatom's_Bader_charge_e": 0.32, "adatom's_Hirshfeld_moment_muB": 0.0, "change_in_the_work_function_eV": 0.25, "atoms_around_the_adatom_A": "Si 0.00 0.00 0.00; N -1.77 0.00 -0.08; Ta 1.09 1.63 -1.68; Ta 1.09 -1.63 -1.68; Ta -1.96 1.46 -1.47; Ta -1.96 -1.46 -1.47; N 2.66 0.00 -1.53; N -0.54 -3.12 -1.38; N -0.54 3.12 -1.39; Ta -0.61 0.00 -3.56; N -3.74 0.00 -1.70"}}, "clean_surface": {"work_function_eV": {"rev-vdW-DF2": 3.69, "r²SCAN+rVV10": 3.33, "RPBE": 3.24}, "top_layer's_d_band_centre_from_the_Fermi_level_eV": {"rev-vdW-DF2": {"Ta": 0.46}}, "largest_Hirshfeld_moment_of_an_atom_muB": {"rev-vdW-DF2": 0.0, "r²SCAN+rVV10": 0.34, "RPBE": 0.0}}, "free_atom": {"moment_muB": {"rev-vdW-DF2": 2.0, "r²SCAN+rVV10": 2.0, "RPBE": 2.0}}, "notes_on_the_results": {"doubts": ["The search met a structure in which the atom has gone beneath the surface, or displaced or reacted with its atoms, and which is 0.12 eV lower in rev-vdW-DF2. So any barriers are those of a metastable adatom, and the barrier to that structure, which wasn't calculated, may be lower.", "In rev-vdW-DF2 a path between sites that is lower than the hop leads down into a rearranged structure, on the corrected potential. It wasn't counted as a hop, so the atom may well sink or react before it hops, and no rates are given.", "The clean slab is magnetic in r²SCAN+rVV10 (up to 0.34 μB on an atom), but not in rev-vdW-DF2 and RPBE. That magnetism may be an error of the functional, which its values then carry."]}, "run_times": ["r²SCAN+rVV10 relaxation of a clean slab (96 atoms): 7,028 s on 16 vCPUs (AMD EPYC).", "rev-vdW-DF2 relaxation of a clean slab, 2 runs (96 atoms): 578 to 790 s each on 16 vCPUs (AMD EPYC).", "search for sites and paths on the learned potential PET-MAD-S v1.6.0 (97 atoms): 887 s on 8 vCPUs (AMD EPYC).", "rev-vdW-DF2 single points that steer the search in the DFT code, 13 runs (97 atoms): 186 to 909 s each on 16 vCPUs (AMD EPYC, AMD EPYC 9755, Intel Xeon, Intel Xeon 6975P-C, Intel Xeon Platinum 8488C).", "search for sites and paths on the learned potential PET-OMAD-S v1.0.0, corrected to the DFT points so far, 7 runs (97 atoms): 372 to 1,216 s each on 16 vCPUs (AMD EPYC, Intel Xeon).", "rev-vdW-DF2 points that settle a minimum, and its search for lower states, in the DFT code, 3 runs (97 atoms): 1,387 to 2,020 s each on 16 vCPUs (AMD EPYC 9755, Intel Xeon, Intel Xeon 6975P-C).", "rev-vdW-DF2 points that settle a saddle, and its search for lower states, in the DFT code, 9 runs (97 atoms): 1,387 to 3,047 s each on 16 vCPUs (AMD EPYC, AMD EPYC 9755, Intel Xeon, Intel Xeon 6975P-C, Intel Xeon Platinum 8488C).", "rev-vdW-DF2 single point of a clean slab, with the search for lower states, in the DFT code (96 atoms): 542 s on 16 vCPUs (AMD EPYC).", "rev-vdW-DF2 states of a free atom in the DFT code (1 atoms): 146 s on 8 vCPUs (AMD EPYC).", "rev-vdW-DF2 single points for the adatom's vibrations in the DFT code, 3 runs (97 atoms): 527 to 586 s each on 16 vCPUs (AMD EPYC).", "r²SCAN+rVV10 single point of a clean slab, with the search for lower states, in the DFT code (96 atoms): 1,114 s on 32 vCPUs (AMD EPYC).", "r²SCAN+rVV10 states of a free atom in the DFT code (1 atoms): 153 s on 8 vCPUs (AMD EPYC).", "r²SCAN+rVV10 points that settle a saddle, and its search for lower states, in the DFT code, 5 runs (97 atoms): 1,844 to 4,298 s each on 32 vCPUs (AMD EPYC, Intel Xeon).", "r²SCAN+rVV10 points that settle a minimum, and its search for lower states, in the DFT code, 2 runs (97 atoms): 3,061 to 3,693 s each on 32 vCPUs (AMD EPYC).", "RPBE relaxation of a clean slab, 2 runs (96 atoms): 728 to 980 s each on 16 vCPUs (AMD EPYC).", "RPBE single point of a clean slab, with the search for lower states, in the DFT code (96 atoms): 894 s on 16 vCPUs (AMD EPYC).", "RPBE states of a free atom in the DFT code (1 atoms): 94 s on 8 vCPUs (AMD EPYC 9755).", "RPBE points that settle a saddle, and its search for lower states, in the DFT code, 5 runs (97 atoms): 1,452 to 6,837 s each on 16 vCPUs (AMD EPYC, Intel Xeon).", "RPBE points that settle a minimum, and its search for lower states, in the DFT code, 2 runs (97 atoms): 2,951 to 3,161 s each on 16 vCPUs (AMD EPYC, Intel Xeon)."]}